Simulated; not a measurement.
{"formula": "MoN2", "space_group": "P-6m2", "property": "surface energy and band edges", "of": {"face": "(1 0 -1 0)", "terminations": ["Mo, with 2 N at 0.84 Å beneath it as cut", "2 N, with Mo at 0.84 Å beneath it as cut"]}, "method": {"name": "r²SCAN on a slab, with HSE06 for the band edges that are marked so", "program": "dft", "known_error": "In our tests on ten faces, ionisation energies were on average 0.4 eV off in HSE06 and 0.8 in r²SCAN, and up to 1.1 and 1.7 too low (MgO), and seven faces' affinities 0.3 and 0.4 eV off on average, and up to 0.9 and 1.2; the surface energy is untested."}, "notes": ["The band edges given are the crystal's own.", "The surface stress is rough: in our test on one face of a metal, it went from 0.8 to 1.9 N/m with the mesh and the thickness.", "The cut breaks 17.8 Mo–N (2.09 Å) bonds per nm², for the two new faces together.", "The slab's two sides differ, so its energy and stress are their means, and any pair of numbers is in the order of the terminations.", "The slab is bare and stoichiometric. A learned potential (PET-OMat) chose its cut and starting positions, from which r²SCAN relaxed it, with its middle held. A reconstruction may have been missed."], "caution": "Some of these results are doubtful; see the notes after them.", "structure": {"cell": {"a": 2.906, "c": 3.876}, "sites": [["Mo", "1a", 0, 0, 0], ["N", "2h", "1/3", "2/3", 0.3205]], "relaxed_in": "r²SCAN", "starting_structure": "a calculated one from the Open Quantum Materials Database", "slab": {"atoms": 24, "thickness_A": 20.1, "surface_cell": {"a": 2.91, "b": 3.88, "gamma": 90.0}}}, "values": {"mean_surface_energy_J_per_m2": 2.82, "ionisation_energy_eV": [4.55, 5.03], "electron_affinity_eV": [3.51, 3.99], "ionisation_energy_hse06_eV": [4.74, 5.25], "electron_affinity_hse06_eV": [3.49, 4.0], "work_function_eV": [4.48, 4.96], "mean_tensile_surface_stress_averaged_over_directions_N_per_m": 2.3, "outer_atoms_move_out_from_slab_middle_A": [{"Mo": -0.03}, {"N": -0.13}]}, "ground_state": {"method": "r²SCAN", "program": "dft", "energy_above_hull_meV_per_atom": 41, "magnetic_order": "none"}, "notes_on_the_results": {"notes": ["The slab has no gap, because its faces have states of their own or charge passes between them. Moments or a larger reconstruction could open a gap and lower the energy.", "HSE06 was run on a mesh that is coarse for a slab with no gap, so its band edges are less sure.", "The final run, on a finer mesh than the relaxation's, leaves forces of up to 0.11 eV/Å, so the moves are rough.", "The remaining notes are on the crystal's structure and ground state.", "Another structure of this formula, one built by analogy in space group P6_3/mmc, lies 10 meV per atom below the crystal.", "At its size, the gap in r²SCAN is typically 20 to 40% too narrow, by our tests, and can be under half the real one."]}, "run_times": {"this_property": ["The learned potential PET-OMat, first guess at the structure, which DFT may not use (3 atoms): 7 s on 4 vCPUs (Intel Xeon).", "The learned potential PET-OMat, screening and relaxations of candidate slabs, 3 runs (at most 128 atoms): from 28 s (1 face) to 3.5 min (12 faces) on 16 vCPUs, summing to 4.9 min.", "r²SCAN relaxation in a fixed cell, 2 runs (12 atoms, cell with vacuum): 6 s (36 k-points, 5 steps) and 17 s (169 k-points, 3 steps) on 4 vCPUs (Intel Xeon).", "r²SCAN single point, 3 runs: from 5 s (3 atoms, 6,137 k-points) to 36 s (3 atoms, 7,353 k-points) on 4 vCPUs, summing to 76 s.", "r²SCAN relaxation in a fixed cell, 6 runs (cell with vacuum): from 10 s (18 atoms, 169 k-points, 2 steps) to 62 s (42 atoms, 78 k-points, 5 steps) on 16 vCPUs (AMD EPYC), summing to 2.7 min.", "r²SCAN relaxation in a fixed cell (18 atoms, 30 k-points, cell with vacuum, 5 steps): 24 s on 4 vCPUs (AMD EPYC).", "r²SCAN single point, 8 runs: from 5 s (3 atoms, 420 k-points) to 30 s (30 atoms, 28 k-points, cell with vacuum) on 4 vCPUs (AMD EPYC), summing to 2.3 min.", "r²SCAN single point, 7 runs (cell with vacuum): from 17 s (18 atoms, 266 k-points) to 75 s (42 atoms, 171 k-points) on 16 vCPUs (AMD EPYC), summing to 4.4 min.", "HSE06 single point with band energies (3 atoms, 567 k-points, bands at 3 k-points): 7 s on 16 vCPUs (Intel Xeon 6975P-C).", "r²SCAN single point with band energies, 2 runs (3 atoms, bands at 1 k-point): 4 s (567 k-points) and 4 s (294 k-points) on 4 vCPUs (AMD EPYC).", "HSE06 single point, 3 runs (cell with vacuum): from 14 s (12 atoms, 49 k-points) to 71 s (30 atoms, 28 k-points) on 16 vCPUs (AMD EPYC), summing to 1.9 min.", "Together these used 4.1 vCPU-hours.", "These runs were for 3 cuts of its faces together."]}}